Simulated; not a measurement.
{"formula": "Ba3Zn2As4", "space_group": "C2/m", "property": "relaxed structure and formation energy", "method": {"name": "r²SCAN+rVV10", "program": "dft", "known_error": "On compounds with a large volume per atom in our tests, it missed measured formation enthalpies by 0.06 eV per atom and volumes by 1.7% on average. Its competing phases and elements may have used any of our builds. Put on one zero, their energies agreed within 0.13 meV per atom in nine of ten, but about one magnetic run in fifty ended in another state."}, "notes": ["A learned potential took the relaxation's first steps, and DFT finished it. No distortion of lower symmetry was looked for, except any that an order of spins or orbitals brings, so the crystal may be unstable against one.", "The hull is built from a list of measured and predicted phases of these elements, in the same method. Most of those were relaxed by a learned potential and then loosely by DFT, which in a few left the potential's cell as it was.", "A label such as Ba1 counts that element's sites, in the structure's order.", "The formation energy is relative to bcc Ba, hcp Zn and grey As.", "Our list of phases has no other structure of this formula, so none was compared."], "caution": "Some of these results are doubtful; see the notes after them.", "values": {"formation_energy_eV_per_atom": -1.059, "energy_above_hull_meV_per_atom": 3, "cohesive_energy_eV_per_atom": 3.54, "band_gap_eV": 0.0, "states_at_fermi_level_per_eV_per_atom": 0.09, "unenhanced_sommerfeld_coefficient_mJ_per_K2_per_mol_of_atoms": 0.21, "density_g_per_cm3": 5.62, "volume_Å3_per_atom": 27.64, "magnetic_order": "none", "dimensions_of_bonding": 3, "is_polar": false, "nearest_neighbours_Å": {"As–As": 2.47, "Zn–As": 2.56, "Ba–As": 3.2}, "neighbours": {"Ba1": "6 As (2 at 3.20 and 4 at 3.27 Å) [BaAs₆ octahedron, angles 84 to 96°]", "Ba2": "7 As at 3.32 to 3.57 Å and 3 Zn (2 at 3.41 and 1 at 3.52 Å) [1 more As at 3.88 Å]", "Zn": "4 As (1 at 2.56, 2 at 2.60 and 1 at 2.64 Å) [ZnAs₄ tetrahedron, angles 99 to 118°]", "As1": "3 Zn (1 at 2.56 and 2 at 2.60 Å) and 4 Ba (1 at 3.20, 2 at 3.32 and 1 at 3.57 Å)", "As2": "1 As at 2.47 Å, 1 Zn at 2.64 Å (As–As–Zn 119°) and 6 Ba (2 at 3.27, 2 at 3.39 and 2 at 3.43 Å)"}, "shortest_distances_of_other_pairs_Å": {"Zn–Zn": 3.36, "Ba–Ba": 3.93}, "lowest_mixture_of_other_formulas": [{"formula": "Ba2ZnAs2", "space_group": "Ibam", "share_of_atoms": 0.37, "formation_energy_eV_per_atom": -1.173, "structure_is_from": "the Materials Project"}, {"formula": "BaZn2As2", "space_group": "Pnma", "share_of_atoms": 0.37, "formation_energy_eV_per_atom": -0.846, "structure_is_from": "the Materials Project"}, {"formula": "Ba3As4", "space_group": "Fdd2", "share_of_atoms": 0.259, "formation_energy_eV_per_atom": -1.213, "structure_is_by_analogy": true}], "energy_above_that_mixture_meV_per_atom": 3}, "measured": ["Measured at an unlisted temperature: a = 16.916 Å, b = 4.497 Å, c = 7.225 Å and β = 113.15° (Wang et al., Journal of Solid State Chemistry, 2012; COD 1562725). The relaxed volume is 1.5% smaller. In the measured cell, the relaxed fractional coordinates put every atom within 0.04 Å of its measured place.", "Measured: volume 28.08 Å³/atom (296 K, diffraction)."], "structure": {"cell": {"a": 16.849, "b": 4.467, "c": 7.201, "beta": 113.36}, "sites": [["Ba", "2a", 0, 0, 0], ["Ba", "4i", 0.1444, 0, 0.5835], ["Zn", "4i", 0.3297, 0, 0.0395], ["As", "4i", 0.2062, 0, 0.1625], ["As", "4i", 0.4887, 0, 0.3198]], "relaxed_in": "r²SCAN+rVV10", "before_relaxation": {"source": "a measured one from the Crystallography Open Database", "space_group": "C2/m", "cell": {"a": 16.916, "b": 4.497, "c": 7.225, "beta": 113.15}, "sites": [["Ba", "2a", 0, 0, 0], ["Ba", "4i", 0.1437, 0, 0.5814], ["Zn", "4i", 0.3284, 0, 0.0366], ["As", "4i", 0.2064, 0, 0.1673], ["As", "4i", 0.4889, 0, 0.3203]]}}, "notes_on_the_results": {"notes": ["The states at the Fermi level are averaged over about 0.1 eV. Its bands overlap so little that this average may be what gives it most of them, so they and the Sommerfeld coefficient are only rough.", "Through its 6 As, Ba1 shares faces with 2 Ba, edges with 4 Ba and 4 Zn, and corners with 12 Ba (Ba–As–Ba 127 to 145°) and 2 Zn. Through its 7 As, Ba2 shares faces with 4 Ba, edges with 5 Ba and 3 Zn, and corners with 6 Ba and 7 Zn. Through its 4 As, Zn shares edges with 5 Ba and 2 Zn, and corners with 8 Ba and 2 Zn (Zn–As–Zn 118°).", "The relaxed crystal is itself among the listed phases, one from the Materials Project, and the Materials Project or the COD lists a sample in its space group.", "No moments survive from a start with parallel spins.", "It has no gap, as the valence and conduction bands overlap, by at least 0.08 eV.", "Its bands, in r²SCAN+rVV10, touch or overlap only slightly, and that functional can close a real gap."]}, "run_times": {"relaxation_and_ground_state": ["r²SCAN+rVV10 single point, 5 runs (9 atoms): from 9 s (48 k-points, spin-polarised, light settings) to 28 s (160 k-points) on 4 vCPUs (Intel Xeon), summing to 81 s.", "r²SCAN+rVV10 relaxation (9 atoms, 160 k-points, 5 steps): 4 s on one H100 GPU.", "r²SCAN+rVV10 single point with band energies, 3 runs (9 atoms, 96 k-points): from 10 s (bands at 22 k-points) to 29 s (bands at 157 k-points) on 4 vCPUs, summing to 52 s.", "Together these used 8.9 vCPU-minutes and 4 s of an H100."]}}